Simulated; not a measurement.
{"formula": "Ni4GeSi3", "space_group": "P2_1/m", "property": "a calculation that gave no result", "of": {"calculation": "a search for hops in a learned potential", "settings": {"ion": "Ni", "by": "interstitial"}}, "method": {"name": "a search for hops in a learned potential, for the crystal as relaxed in r²SCAN", "program": "UPET 0.3.1, and the DFT code"}, "structure": {"cell": {"a": 5.175, "b": 3.358, "c": 11.275, "beta": 90.07}, "sites": [["Ni", "2e", 0.0057, 0.25, 0.0925], ["Ni", "2e", 0.0125, 0.25, 0.592], ["Ni", "2e", 0.4964, 0.25, 0.6533], ["Ni", "2e", 0.5126, 0.25, 0.1521], ["Ge", "2e", 0.1838, 0.25, 0.2921], ["Si", "2e", 0.183, 0.25, 0.7939], ["Si", "2e", 0.6801, 0.25, 0.9586], ["Si", "2e", 0.6818, 0.25, 0.4604]], "relaxed_in": "r²SCAN", "starting_structure": "an ordered model of a disordered alloy, made by putting other elements into a structure from the Materials Project or the Crystallography Open Database and relaxing it with the learned potential PET-OMat"}, "ground_state": {"method": "r²SCAN", "program": "dft", "energy_above_hull_meV_per_atom": 23, "magnetic_order": "none"}, "notes_on_the_results": {"notes": ["No barrier is given for interstitial Ni, since the search in the learned potential failed to reach the saddle of a hop that may decide the barrier, and a second search, in PET-OMat, gave no sound path either. So DFT had no sound path to calculate. The search ran in the learned potential PET-MAD, in a supercell of 64 atoms that repeats every 8.5 Å, with the crystal's lattice held. The interstitial and its saddles were then relaxed again in a cell of 256 atoms (15.3 Å), whose energies are given. The interstitial can rest in several forms. Form A is at (0.80, 0.25, 0.29), with 3 Si at 2.15 Å, 1 Ge at 2.21 Å and 6 Ni at 2.33 to 2.54 Å. Form B, which is 0.01 eV lower, is at (0.70, 0.75, 0.04), with 4 Si at 2.14 Å and 6 Ni at 2.32 to 2.50 Å. Form C, which is 0.22 eV higher, is at (0.20, 0.75, 0.20), with 2 Si at 2.12 to 2.16 Å and 2 Ge at 2.18 Å. Form D, which is 0.26 eV higher, is at (0.31, 0.25, 0.46), with 3 Si at 2.13 Å and 1 Ge at 2.17 Å. Energies are counted from the interstitial's lowest form. The interstitial's lowest hops are one from form B to form A, in which 2 atoms move together, by 2.46 and 2.16 Å, with its saddle at 1.38 eV (2.52 in the smaller cell); one from form A to form A, in which 2 atoms move together, by 2.34 and 2.34 Å, at 1.49 eV; one from form B to form A, in which 2 atoms move together, by 2.50 and 2.16 Å, at 1.59 eV (2.83 in the smaller cell); one from form B to form A, in which 2 atoms move together, by 2.29 and 2.16 Å, at 1.67 eV; one from form B to form B, in which 2 atoms move together, by 2.29 and 2.29 Å, at 1.69 eV. Of 40 candidate hops, 30 were followed to a saddle, and 1 of those proved to be several hops in a row. As the potential relaxes them, without DFT, the hops that it followed to a saddle cross the crystal along b at 1.49 eV, which fails a check and may be far off. That figure doesn't count as a value. Halfway along, and roughly relaxed by the potential in the smaller cell, one hop whose saddle wasn't reached lies at 0.38 eV. The search broke down there, so that is no result. Its band had its highest image at 3.03 eV when given up, which is no result either. The search was then repeated with PET-OMat as the potential. As the potential relaxes them, without DFT, the hops that it followed to a saddle cross the crystal along b at 1.35 eV, which is at best an upper limit. That figure doesn't count as a value. Halfway along, and roughly relaxed by the potential in the smaller cell, one hop whose saddle wasn't reached lies at 0.41 eV. The search broke down there, so that is no result. Its band had its highest image at 18.18 eV when given up, which is no result either. Every barrier, place, length and energy here, but the perfect crystal's, comes from structures that the learned potential relaxed and DFT didn't. Fixed settings of the search for hops, unless a run says otherwise: BFGS relaxes the defect's forms to 0.015 eV/Å or for 150 steps, whichever comes first. A band starts with 5 to 9 images between its ends, and has springs of 1 eV/Å² and the improved tangent. FIRE moves it to 0.3 eV/Å or for 25 steps, and then, with its top image climbing and looser limits for the others, to 0.04 eV/Å or for 80 steps. A band that passes a resting place is split there. A top image that hasn't settled is then moved on its own, by BFGS. A hop is given up if its ends relax to other places, if over 0.12 eV/Å is left on its top image, or if an atom jumps over 2.2 Å between images. In a larger cell BFGS relaxes each form and saddle to 0.01 eV/Å or for 110 steps, with a saddle kept from moving along its band. Any band still running 120 minutes into the search is stopped, and so is any relaxation at 180 minutes. Within one search, any second potential only recalculates the energies, with no atom moved, and its figures aren't given here.", "In hindsight, the atoms don't move in step in the hops whose moves are 2.34 and 2.34 Å; and 2.29 and 2.16 Å; and 2.29 and 2.29 Å, though they're said to move together. At the top of each path, at least one of them has under a third of the fastest one's pace, for the length of its move."]}, "run_times": {"this_calculation": ["The learned potential PET-MAD, relaxations and nudged elastic bands for an interstitial's hops (65 atoms, at least 30 paths, minima and saddles relaxed again with 257 atoms): 72 min on 16 vCPUs (AMD EPYC).", "The learned potential PET-OMat, relaxations and nudged elastic bands for an interstitial's hops (65 atoms, at least 29 paths, minima and saddles relaxed again with 257 atoms): 63 min on 16 vCPUs (AMD EPYC).", "Together these used 36 vCPU-hours."]}}